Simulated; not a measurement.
{"series": "recombinative desorption, as the crystal changes (reaction: Cl* + H* → HCl(g); face: (110); cover of the other sites: H; site: two top atoms that face each other across a trough)", "what_changes": "the crystal", "about": "These values are gathered from the members' own records, and the series may have further members that aren't given here. A pair of members is compared in the methods that have both. The methods disagree on it if two put it in opposite orders, each by more than any stated margin, and it's otherwise too close to tell if one is within that margin. Signs are counted likewise. A percentage is null where the mean size is within the margin. Agreement between methods doesn't show that they're right.", "quantities": [{"quantity": "the reaction energy, in eV", "methods_and_checks": ["Plane-wave PAW DFT on slabs in the DFT code, with no zero-point terms. A learned potential proposed the structures, r²SCAN+rVV10 converged them, and any other method is a single point on those. This sort of step missed our check against measurements. Against 6 measured barriers to the desorption of H₂ from Si, Ge and diamond, and of HCl and HBr from Ge, with zero-point terms added and the lowest of our mechanisms for each, r²SCAN+rVV10 was off by 0.33 eV on average (15% of their mean size), and too high in 4. On the same structures the error was 0.34 eV (15%) in HSE06-D3(BJ), 0.43 eV (19%) in rev-vdW-DF2, 0.49 eV (21%) in RPBE. Of 8 differences over 0.3 eV between those cases, r²SCAN+rVV10 had the right sign in 8, and was off by 0.63 eV (39%) on average. Most of the references rest on desorption peaks with an assumed prefactor, and are uncertain by about 15%. The largest misses, on diamond, are each for one mechanism. RPBE has no dispersion term, so can put a state that dispersion binds, as it does a large adsorbed molecule, far too high. The methods' agreement is therefore also counted without it."], "members": [{"member": "Ge, at two top atoms that face each other across a trough (Ge–Cl and Ge–H)", "r²SCAN+rVV10": 2.39, "HSE06-D3(BJ)": 2.46, "rev-vdW-DF2": 2.17, "RPBE": 1.77}, {"member": "Si, at two top atoms that face each other across a trough (Si–Cl and Si–H)", "r²SCAN+rVV10": 3.12, "HSE06-D3(BJ)": 3.13, "rev-vdW-DF2": 3.07, "RPBE": 2.61}], "agreement": {"margin": 0.03, "all methods but RPBE": {"on_each_member's_sign": {"agree": 2, "disagree": 0}, "on_each_pair's_order": {"agree": 1, "disagree": 0}}, "all methods": {"on_each_member's_sign": {"agree": 2, "disagree": 0}, "on_each_pair's_order": {"agree": 1, "disagree": 0}}, "HSE06-D3(BJ) against r²SCAN+rVV10": {"on_each_member's_sign": {"agree": 2, "disagree": 0}, "on_each_pair's_order": {"agree": 1, "disagree": 0}, "mean_difference": 0.04, "mean_absolute_difference_as_percent_of_the_mean_size": 1.5, "mean_absolute_difference_in_changes_between_members_as_percent_of_their_mean_size": 8.2}, "rev-vdW-DF2 against r²SCAN+rVV10": {"on_each_member's_sign": {"agree": 2, "disagree": 0}, "on_each_pair's_order": {"agree": 1, "disagree": 0}, "mean_difference": -0.135, "mean_absolute_difference_as_percent_of_the_mean_size": 4.9, "mean_absolute_difference_in_changes_between_members_as_percent_of_their_mean_size": 23.3}, "RPBE against r²SCAN+rVV10": {"on_each_member's_sign": {"agree": 2, "disagree": 0}, "on_each_pair's_order": {"agree": 1, "disagree": 0}, "mean_difference": -0.565, "mean_absolute_difference_as_percent_of_the_mean_size": 20.5, "mean_absolute_difference_in_changes_between_members_as_percent_of_their_mean_size": 15.1}}}]}